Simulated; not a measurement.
{"material": "amorphous SiO₂/largely crystalline HfO₂ with an oxide layer of 50% Al and 50% Ce, at 10.9×10¹⁴ cations/cm²", "family": "thinner and thicker dipole layers between amorphous silica and largely crystalline hafnia", "design": {"dopant": "Al", "codopant": "Ce", "share": 50, "cations": 12}, "added_cations_1e14_per_cm2": {"Al": 5.44, "Ce": 5.44}, "method": "Learned potentials made this structure. NEP89 quenched the two films, and PET-MAD relaxed them, and then, with every mass set to 25 u, melted the middle of the stack at 5000 K, held it at 3200 K for 4.5 ps, cooled it to 1400 K in 9 ps and then to 100 K, and relaxed it. r²SCAN at 500 eV (PAW, Γ point, dipole correction) then relaxed it for up to 12 steps, towards 0.12 eV/Å. Atoms tagged 0 stayed where the potentials put them, and those tagged 2 moved as one body. The undoped stacks' and crystalline oxides' values were calculated beforehand in the DFT code, with the same PAW files. A threshold shift is the vacuum step of a blank, which is the same stack with a layer of HfO₂, less this stack's. The blank's layer has as many cations as this one. What HSE06 adds to the blank is taken from a blank with eight. No cell was tested for whether bonds still join the silica to the hafnia.", "check_against_measurements": "At this dose the method failed its check. With La, Al and Y, mean shifts from the blank were 0.37 V off, where predicting no shift gives 0.29, though the three came out in the measured order. From the stack with no layer, which wasn't the check's zero, they were 0.20 V off. The measured values were interpolated or scaled from other doses, and the other elements and quantities are unchecked at this one. Measured with Al alone, in other stacks: +40 mV for each 10¹⁴/cm² (Suarez-Segovia et al., IEEE Electron Device Letters), and +0.12 V for 0.56 nm of its oxide (Zheng et al., IEEE Transactions on Electron Devices, 2022). No measured shift was compared for Ce.", "limits": "There is no silicon channel, gate metal or fixed charge, and the layer was put at the interface by hand. The potentials have no explicit long-range electrostatics. PET-MAD's energies favour large dipoles more than r²SCAN's do, so it probably exaggerates differences between layers. The slab's free faces can set its gap. The melt's height is fixed by an assumed volume for each oxide, which the added thickness mostly repeats.", "note": "This is one small glass. Its step scatters from glass to glass by 0.6 to 1.2 V, depending on the layer, so only the mean of many is a prediction. A state's shares are as the DFT code divides it among the atoms, and another division would give other shares.", "zero_of_the_shifts": "The blank only adds HfO₂ to HfO₂, which should shift nothing, yet its vacuum step lies 0.41 ± 0.05 V from that of the stack with no layer, for an unknown cause. So the zero of these shifts is unsure by about that much, and those from the blank were mostly more negative than the measured ones.", "threshold_shift_of_all_cells_V": {"mean": -0.475, "standard_error": 0.065, "cells": 122, "mean_from_the_stack_with_no_layer": -0.058}, "r2SCAN": {"vacuum_step_hafnia_less_silica_eV": -1.721, "slab_gap_eV": 1.162, "highest_filled_state_shares": {"Si": 0.0, "O": 0.94, "Hf": 0.04, "Ce": 0.01, "Al": 0.0}, "lowest_empty_state_shares": {"Si": 0.0, "O": 0.03, "Hf": 0.0, "Ce": 0.96, "Al": 0.0}, "threshold_shift_V": -0.862, "largest_force_left_eV_per_angstrom": 0.065, "dopants": {"Al": {"effective_coordination_number": 4.04, "oxygen_bond_angstrom": 1.78, "share_of_its_oxygens_on_Si": 0.6, "share_of_its_oxygens_on_Hf": 0.15}, "Ce": {"effective_coordination_number": 4.52, "oxygen_bond_angstrom": 2.215, "share_of_its_oxygens_on_Si": 0.36, "share_of_its_oxygens_on_Hf": 0.5}}, "Si_O_Si_bridges": 39, "oxygens_on_one_Si": 18, "O_O_bonds": 0}, "structure_from_the_learned_potentials": {"cell_angstrom": [10.5, 10.5, 30.0], "elements": "Si O O O O O Si O O O O O Si Si O Si O O O Si O O O Si O Si Si Si O O Si Si O Si Si Si O O O Si Si O Si O O Si O O O O O Si O Si O O O O Si O Si O Si O O O O O O O O O O O O O O O Hf Hf O O O O O Hf Hf Hf Hf O O O O O O O Hf O Hf Hf O Hf O Hf Hf O O O O O Hf O O O O O O Hf O O O Hf O O Hf Hf O Hf O O Hf O Hf Hf O Hf O O O O O O Hf Hf Ce Ce Ce Ce O O Al O Al Ce Al O O O O O Al O O O O O O Al O O O O O Al Ce O O", "tags": "110111110011111110000100100001110110001000001000001010101010001011100111111222121221212111212211212222212221112112122112121111122212212211122211111111111111111111111111111111111", "positions_angstrom": [[0.936, 3.629, 13.439], [5.501, 6.082, 15.39], [5.498, 1.942, 7.605], [3.781, 3.846, 11.23], [9.899, 10.296, 11.875], [6.251, 8.66, 9.169], [2.634, 6.872, 9.218], [5.094, 9.108, 16.723], [8.62, 5.064, 6.505], [3.021, 6.167, 7.811], [2.248, 0.393, 14.685], [7.32, 4.358, 11.064], [5.376, 8.032, 10.372], [6.845, 3.154, 12.038], [5.649, 2.113, 11.512], [6.392, 4.927, 14.575], [6.221, 6.709, 10.816], [2.45, 4.68, 5.602], [6.457, 4.384, 7.834], [3.416, 8.642, 6.066], [3.221, 0.674, 7.245], [8.159, 5.874, 9.07], [1.993, 8.897, 6.862], [6.089, 3.212, 6.782], [3.628, 6.101, 12.646], [8.752, 9.887, 7.127], [2.376, 6.126, 6.296], [6.188, 8.374, 7.617], [5.011, 3.895, 5.779], [3.783, 1.626, 9.724], [2.852, 5.104, 11.664], [7.842, 7.481, 13.912], [9.232, 0.253, 5.828], [7.644, 5.889, 10.615], [2.224, 7.164, 16.738], [0.744, 7.982, 7.388], [3.233, 3.182, 7.598], [9.786, 8.64, 7.3], [1.205, 7.684, 8.955], [7.53, 5.58, 7.621], [8.826, 3.444, 6.406], [0.48, 1.343, 7.445], [0.002, 1.269, 5.885], [3.533, 9.895, 5.036], [3.888, 7.715, 9.776], [3.462, 3.5, 5.998], [7.404, 2.807, 5.935], [4.726, 8.61, 6.999], [8.807, 0.345, 8.446], [3.287, 2.171, 5.091], [6.13, 3.878, 13.339], [3.953, 1.818, 8.146], [2.27, 2.999, 14.238], [2.821, 0.724, 5.638], [6.5, 3.855, 15.816], [9.991, 2.781, 5.478], [3.243, 1.419, 12.314], [9.069, 2.975, 7.948], [4.062, 2.27, 11.188], [6.768, 6.92, 7.199], [9.789, 1.638, 8.505], [0.836, 6.633, 6.458], [3.057, 1.562, 13.955], [7.237, 9.408, 6.953], [7.717, 8.53, 12.666], [10.153, 1.87, 10.042], [7.489, 5.895, 13.87], [3.229, 7.18, 5.385], [1.272, 0.677, 5.124], [0.058, 2.436, 12.921], [8.006, 2.058, 12.176], [5.221, 9.258, 11.388], [1.316, 3.656, 19.085], [9.0, 5.298, 21.37], [3.833, 3.762, 19.27], [10.111, 5.333, 24.915], [2.054, 5.339, 24.954], [7.622, 3.591, 23.146], [2.496, 1.856, 19.491], [0.906, 0.083, 24.535], [6.389, 4.011, 18.903], [10.149, 3.583, 22.958], [2.056, 8.832, 24.954], [6.47, 6.858, 19.128], [4.856, 5.345, 24.896], [10.339, 0.134, 20.829], [3.487, 8.838, 23.42], [10.318, 3.54, 20.804], [2.424, 5.399, 19.727], [6.303, 8.777, 21.001], [4.858, 1.844, 24.898], [1.022, 8.907, 21.058], [10.148, 7.085, 22.958], [4.897, 7.09, 22.938], [6.242, 1.86, 20.677], [6.39, 10.292, 19.054], [8.739, 5.341, 23.442], [3.746, 5.33, 21.314], [8.739, 1.841, 23.442], [0.907, 7.086, 24.537], [7.624, 7.093, 23.147], [6.147, 0.093, 24.53], [4.856, 8.842, 24.894], [2.432, 8.81, 19.588], [0.908, 3.584, 24.537], [2.368, 0.085, 23.136], [4.896, 3.588, 22.942], [1.307, 0.098, 19.167], [9.023, 6.985, 19.428], [4.582, 1.641, 14.508], [6.149, 3.592, 24.529], [0.294, 2.282, 16.272], [8.991, 10.484, 19.389], [7.296, 5.342, 24.959], [3.762, 1.826, 21.191], [2.371, 3.588, 23.14], [10.112, 8.841, 24.914], [7.819, 8.729, 19.47], [2.693, 5.755, 17.54], [2.058, 1.834, 24.954], [2.5, 1.764, 17.433], [6.149, 7.092, 24.527], [6.304, 5.281, 21.16], [3.892, 0.03, 19.159], [5.196, 7.066, 20.829], [7.796, 5.366, 19.745], [1.046, 1.877, 20.92], [3.488, 1.837, 23.422], [7.299, 1.844, 24.964], [7.621, 0.094, 23.148], [5.162, 3.584, 20.804], [7.296, 8.844, 24.96], [3.487, 5.34, 23.422], [5.198, 0.034, 20.812], [2.368, 7.088, 23.135], [8.739, 8.843, 23.441], [9.022, 8.797, 21.3], [9.007, 3.75, 19.249], [5.572, 1.52, 17.266], [4.895, 0.091, 22.941], [10.116, 1.834, 24.911], [10.147, 0.081, 22.955], [10.395, 7.12, 20.893], [8.144, 9.937, 16.056], [5.027, 5.144, 17.529], [7.689, 1.819, 18.852], [9.989, 8.338, 11.938], [6.012, 10.238, 13.058], [6.997, 8.243, 15.07], [4.566, 8.555, 13.847], [5.113, 10.427, 17.793], [1.402, 7.489, 13.367], [5.259, 2.507, 15.885], [1.61, 3.669, 16.631], [0.391, 6.537, 14.514], [7.072, 0.411, 14.552], [0.405, 4.741, 14.516], [2.298, 5.785, 10.315], [9.449, 7.438, 14.114], [0.785, 6.758, 16.179], [9.655, 1.589, 11.703], [8.297, 1.152, 17.057], [9.058, 1.871, 21.29], [3.826, 7.055, 19.38], [10.038, 9.859, 15.591], [2.235, 8.614, 17.475], [1.471, 4.517, 12.224], [3.162, 7.452, 13.665], [1.297, 7.084, 19.407], [8.917, 6.597, 11.343], [4.007, 3.733, 16.381], [3.284, 7.26, 15.487], [8.051, 8.723, 17.532], [5.168, 7.959, 15.433], [1.132, 0.204, 16.557], [3.756, 8.9, 21.24], [0.975, 5.27, 21.117]]}, "structure_after_r2SCAN": {"cell_angstrom": [10.5, 10.5, 30.0], "elements": "Si O O O O O Si O O O O O Si Si O Si O O O Si O O O Si O Si Si Si O O Si Si O Si Si Si O O O Si Si O Si O O Si O O O O O Si O Si O O O O Si O Si O Si O O O O O O O O O O O O O O O Hf Hf O O O O O Hf Hf Hf Hf O O O O O O O Hf O Hf Hf O Hf O Hf Hf O O O O O Hf O O O O O O Hf O O O Hf O O Hf Hf O Hf O O Hf O Hf Hf O Hf O O O O O O Hf Hf Ce Ce Ce Ce O O Al O Al Ce Al O O O O O Al O O O O O O Al O O O O O Al Ce O O", "tags": "110111110011111110000100100001110110001000001000001010101010001011100111111222121221212111212211212222212221112112122112121111122212212211122211111111111111111111111111111111111", "positions_angstrom": [[0.984, 3.376, 13.454], [5.462, 5.734, 15.486], [5.498, 1.942, 7.605], [3.76, 3.704, 11.206], [9.751, 10.144, 11.854], [6.204, 8.611, 9.186], [2.6, 6.796, 9.239], [5.018, 8.697, 16.85], [8.62, 5.064, 6.505], [3.021, 6.167, 7.811], [2.292, 0.13, 14.628], [7.292, 4.276, 11.092], [5.359, 7.94, 10.386], [6.841, 3.028, 12.026], [5.686, 2.0, 11.44], [6.36, 4.614, 14.633], [6.229, 6.633, 10.828], [2.45, 4.68, 5.602], [6.457, 4.384, 7.834], [3.416, 8.642, 6.066], [3.221, 0.674, 7.245], [8.152, 5.837, 9.089], [1.993, 8.897, 6.862], [6.089, 3.212, 6.782], [3.577, 5.918, 12.644], [8.752, 9.887, 7.127], [2.376, 6.126, 6.296], [6.188, 8.374, 7.617], [5.011, 3.895, 5.779], [3.777, 1.53, 9.708], [2.806, 4.94, 11.636], [7.816, 7.175, 14.044], [9.232, 0.253, 5.828], [7.636, 5.795, 10.627], [2.216, 6.782, 16.808], [0.744, 7.982, 7.388], [3.233, 3.182, 7.598], [9.786, 8.64, 7.3], [1.205, 7.645, 8.952], [7.53, 5.58, 7.621], [8.826, 3.444, 6.406], [0.48, 1.343, 7.445], [0.002, 1.269, 5.885], [3.533, 9.895, 5.036], [3.857, 7.612, 9.849], [3.462, 3.5, 5.998], [7.404, 2.807, 5.935], [4.726, 8.61, 6.999], [8.807, 0.345, 8.446], [3.287, 2.171, 5.091], [6.064, 3.653, 13.351], [3.953, 1.818, 8.146], [2.336, 2.768, 14.258], [2.821, 0.724, 5.638], [6.532, 3.511, 15.841], [9.991, 2.781, 5.478], [3.313, 1.254, 12.311], [9.069, 2.975, 7.948], [4.094, 2.138, 11.174], [6.768, 6.92, 7.199], [9.789, 1.638, 8.505], [0.836, 6.633, 6.458], [3.104, 1.33, 13.945], [7.237, 9.408, 6.953], [7.713, 8.284, 12.845], [10.149, 1.825, 10.056], [7.467, 5.6, 13.966], [3.229, 7.18, 5.385], [1.272, 0.677, 5.124], [0.138, 2.159, 12.939], [8.042, 1.996, 12.22], [5.23, 9.122, 11.467], [1.354, 3.25, 19.143], [9.045, 4.888, 21.437], [3.878, 3.379, 19.336], [10.168, 4.912, 24.995], [2.111, 4.918, 25.034], [7.679, 3.17, 23.226], [2.528, 1.44, 19.568], [0.963, -0.338, 24.614], [6.428, 3.599, 18.946], [10.205, 3.161, 23.037], [2.112, 8.411, 25.034], [6.47, 6.393, 19.156], [4.912, 4.924, 24.976], [10.392, -0.281, 20.914], [3.543, 8.416, 23.499], [10.363, 3.125, 20.891], [2.454, 4.986, 19.815], [6.351, 8.346, 21.053], [4.914, 1.423, 24.977], [1.07, 8.489, 21.139], [10.205, 6.664, 23.038], [4.954, 6.668, 23.017], [6.276, 1.452, 20.747], [6.417, 9.885, 19.131], [8.796, 4.919, 23.522], [3.79, 4.913, 21.388], [8.795, 1.42, 23.521], [0.963, 6.664, 24.616], [7.681, 6.671, 23.226], [6.204, -0.328, 24.609], [4.913, 8.421, 24.973], [2.458, 8.402, 19.665], [0.964, 3.163, 24.616], [2.425, -0.336, 23.216], [4.953, 3.167, 23.021], [1.342, -0.3, 19.256], [9.037, 6.57, 19.495], [4.624, 1.349, 14.54], [6.205, 3.17, 24.609], [0.411, 1.914, 16.255], [9.015, 10.07, 19.502], [7.353, 4.921, 25.039], [3.802, 1.417, 21.258], [2.427, 3.167, 23.219], [10.168, 8.42, 24.993], [7.869, 8.334, 19.53], [2.73, 5.382, 17.588], [2.114, 1.413, 25.034], [2.553, 1.367, 17.491], [6.205, 6.671, 24.606], [6.351, 4.861, 21.228], [3.923, -0.348, 19.23], [5.231, 6.651, 20.906], [7.84, 4.941, 19.818], [1.098, 1.475, 21.006], [3.544, 1.416, 23.502], [7.355, 1.423, 25.044], [7.677, -0.327, 23.227], [5.192, 3.171, 20.893], [7.352, 8.423, 25.04], [3.543, 4.919, 23.501], [5.235, -0.383, 20.894], [2.424, 6.666, 23.214], [8.795, 8.422, 23.52], [9.07, 8.37, 21.371], [9.038, 3.322, 19.337], [5.673, 1.096, 17.294], [4.952, -0.33, 23.02], [10.172, 1.413, 24.99], [10.203, -0.34, 23.035], [10.421, 6.704, 20.97], [8.24, 9.606, 16.121], [5.083, 4.777, 17.652], [7.738, 1.406, 18.952], [9.936, 8.192, 12.132], [5.992, 9.956, 13.216], [6.961, 7.914, 15.202], [4.55, 8.266, 13.942], [5.149, 10.039, 17.874], [1.353, 7.253, 13.498], [5.333, 2.134, 15.954], [1.695, 3.31, 16.689], [0.374, 6.225, 14.607], [7.087, 0.112, 14.72], [0.43, 4.441, 14.561], [2.243, 5.674, 10.313], [9.418, 7.124, 14.248], [0.765, 6.379, 16.282], [9.642, 1.462, 11.695], [8.485, 0.761, 17.167], [9.107, 1.46, 21.359], [3.854, 6.633, 19.459], [10.12, 9.486, 15.598], [2.224, 8.219, 17.563], [1.458, 4.305, 12.237], [3.12, 7.192, 13.734], [1.324, 6.668, 19.491], [8.91, 6.468, 11.401], [4.069, 3.327, 16.504], [3.242, 6.923, 15.534], [8.103, 8.377, 17.586], [5.131, 7.612, 15.519], [1.231, -0.156, 16.554], [3.809, 8.49, 21.302], [1.024, 4.85, 21.203]]}, "run_times": ["melt and quench of 2 cells with the learned potential PET-MAD, 64 runs (177 atoms): 2,208 to 4,843 s each on 4 vCPUs (AMD EPYC, Intel Xeon).", "r²SCAN relaxation, 127 runs (177 atoms): 506 to 12,526 s each on 16 vCPUs (AMD EPYC, Intel Xeon).", "HSE06 single point, 4 runs (177 atoms): 598 to 713 s each on 16 vCPUs (AMD EPYC).", "r²SCAN relaxation, with no result as it passed its time limit: 21,604 s on 16 vCPUs (AMD EPYC)."]}